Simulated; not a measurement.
{"series": "on β-Si₃N₄(0001) with 6.0 NH₂ and 6.0 NH per nm²: first BCl₃ binds at N–H and loses Cl as HCl; then NH₃ replaces the grafted group's Cl with NH₂, releasing HCl (twice); and in this step MCl₃ binds at the grafted group's N–H and loses Cl as HCl", "what_changes": "the central atom M", "about": "These values are gathered from the members' own records, and the series may have further members that aren't given here. A pair of members is compared in the methods that have both. The methods disagree on it if two put it in opposite orders, each by more than any stated margin, and it's otherwise too close to tell if one is within that margin. Signs are counted likewise. A percentage is null where the mean size is within the margin. Agreement between methods doesn't show that they're right.", "quantities": [{"quantity": "the barrier from the lowest earlier minimum on the surface to the saddle, in eV", "methods_and_checks": ["Plane-wave PAW DFT on slabs in VASP 6.6.1, with no zero-point terms. A learned potential proposed the structures, r²SCAN+rVV10 converged them, and any other method is a single point on those. This sort of step missed our check against measurements. Against 4 measured apparent activation energies, of silanes with silica's OH and of water with Al–CH₃, with zero-point terms added, r²SCAN+rVV10 was off by 0.27 eV on average (31% of their mean size), and too low in 2. On the same structures the error was 0.26 eV (30%) in HSE06-D3(BJ), 0.28 eV (33%) in rev-vdW-DF2, 0.48 eV (56%) in RPBE. Of 5 differences over 0.3 eV between those cases, r²SCAN+rVV10 had the right sign in 3, and was off by 0.45 eV (55%) on average. One reference was measured in supercritical CO₂, and one is our slope through two measured rates. No barrier of a metal precursor, or on a nitride, was checked. As a rough test of energies, one molecule's ligand exchanges in r²SCAN+rVV10 released this share of a whole cycle's measured heat, which includes the film's condensation: 72% for Al₂O₃. These checks, and any counts of repeated searches, are from calculations in our DFT code, another code. On our DFT code's structures for 81 cases, VASP's barriers and energies differed from that code's by a mean 0.016 eV in r²SCAN+rVV10 (1.4% of their mean size), by 0.009 eV or less in HSE06-D3(BJ) and RPBE (under 1%), and by 0.031 eV in rev-vdW-DF2 (3%). In the 38 quickest of 64 cases that were repeated whole, r²SCAN+rVV10's values differed by a median 0.013 eV (1%). But three of those searches ended with another path or site, and had values up to fourfold, or 1.5 eV, apart. RPBE has no dispersion term, so can put a state that dispersion binds, as it does a large adsorbed molecule, far too high. The methods' agreement is therefore also counted without it."], "members": [{"member": "Al (monomer)", "r²SCAN+rVV10": 0.81, "HSE06-D3(BJ)": 0.82, "rev-vdW-DF2": 0.76, "RPBE": 0.54}, {"member": "B", "r²SCAN+rVV10": 0.31, "HSE06-D3(BJ)": 0.35, "rev-vdW-DF2": 0.31, "RPBE": 0.35}], "agreement": {"margin": 0.03, "all methods but RPBE": {"on_each_member's_sign": {"agree": 2, "disagree": 0}, "on_each_pair's_order": {"agree": 1, "disagree": 0}}, "all methods": {"on_each_member's_sign": {"agree": 2, "disagree": 0}, "on_each_pair's_order": {"agree": 1, "disagree": 0}}, "HSE06-D3(BJ) against r²SCAN+rVV10": {"on_each_member's_sign": {"agree": 2, "disagree": 0}, "on_each_pair's_order": {"agree": 1, "disagree": 0}, "mean_difference": 0.025, "mean_absolute_difference_as_percent_of_the_mean_size": 4.5, "mean_absolute_difference_in_changes_between_members_as_percent_of_their_mean_size": 6.0}, "rev-vdW-DF2 against r²SCAN+rVV10": {"on_each_member's_sign": {"agree": 2, "disagree": 0}, "on_each_pair's_order": {"agree": 1, "disagree": 0}, "mean_difference": -0.025, "mean_absolute_difference_as_percent_of_the_mean_size": 4.5, "mean_absolute_difference_in_changes_between_members_as_percent_of_their_mean_size": 10.0}, "RPBE against r²SCAN+rVV10": {"on_each_member's_sign": {"agree": 2, "disagree": 0}, "on_each_pair's_order": {"agree": 1, "disagree": 0}, "mean_difference": -0.115, "mean_absolute_difference_as_percent_of_the_mean_size": 27.7, "mean_absolute_difference_in_changes_between_members_as_percent_of_their_mean_size": 62.0}}}, {"quantity": "the largest rise on the whole way from the reactants to the products, any desorption included, in eV", "methods_and_checks": ["Plane-wave PAW DFT on slabs in VASP 6.6.1, with no zero-point terms. A learned potential proposed the structures, r²SCAN+rVV10 converged them, and any other method is a single point on those. This sort of step missed our check against measurements. Against 4 measured apparent activation energies, of silanes with silica's OH and of water with Al–CH₃, with zero-point terms added, r²SCAN+rVV10 was off by 0.27 eV on average (31% of their mean size), and too low in 2. On the same structures the error was 0.26 eV (30%) in HSE06-D3(BJ), 0.28 eV (33%) in rev-vdW-DF2, 0.48 eV (56%) in RPBE. Of 5 differences over 0.3 eV between those cases, r²SCAN+rVV10 had the right sign in 3, and was off by 0.45 eV (55%) on average. One reference was measured in supercritical CO₂, and one is our slope through two measured rates. No barrier of a metal precursor, or on a nitride, was checked. As a rough test of energies, one molecule's ligand exchanges in r²SCAN+rVV10 released this share of a whole cycle's measured heat, which includes the film's condensation: 72% for Al₂O₃. These checks, and any counts of repeated searches, are from calculations in our DFT code, another code. On our DFT code's structures for 81 cases, VASP's barriers and energies differed from that code's by a mean 0.016 eV in r²SCAN+rVV10 (1.4% of their mean size), by 0.009 eV or less in HSE06-D3(BJ) and RPBE (under 1%), and by 0.031 eV in rev-vdW-DF2 (3%). In the 38 quickest of 64 cases that were repeated whole, r²SCAN+rVV10's values differed by a median 0.013 eV (1%). But three of those searches ended with another path or site, and had values up to fourfold, or 1.5 eV, apart. RPBE has no dispersion term, so can put a state that dispersion binds, as it does a large adsorbed molecule, far too high. The methods' agreement is therefore also counted without it."], "members": [{"member": "Al (monomer)", "r²SCAN+rVV10": 1.26, "HSE06-D3(BJ)": 1.25, "rev-vdW-DF2": 1.17, "RPBE": 0.71}, {"member": "B", "r²SCAN+rVV10": 0.9, "HSE06-D3(BJ)": 0.93, "rev-vdW-DF2": 0.84, "RPBE": 0.35}], "agreement": {"margin": 0.03, "all methods but RPBE": {"on_each_member's_sign": {"agree": 2, "disagree": 0}, "on_each_pair's_order": {"agree": 1, "disagree": 0}}, "all methods": {"on_each_member's_sign": {"agree": 2, "disagree": 0}, "on_each_pair's_order": {"agree": 1, "disagree": 0}}, "HSE06-D3(BJ) against r²SCAN+rVV10": {"on_each_member's_sign": {"agree": 2, "disagree": 0}, "on_each_pair's_order": {"agree": 1, "disagree": 0}, "mean_difference": 0.01, "mean_absolute_difference_as_percent_of_the_mean_size": 1.9, "mean_absolute_difference_in_changes_between_members_as_percent_of_their_mean_size": 11.1}, "rev-vdW-DF2 against r²SCAN+rVV10": {"on_each_member's_sign": {"agree": 2, "disagree": 0}, "on_each_pair's_order": {"agree": 1, "disagree": 0}, "mean_difference": -0.075, "mean_absolute_difference_as_percent_of_the_mean_size": 6.9, "mean_absolute_difference_in_changes_between_members_as_percent_of_their_mean_size": 8.3}, "RPBE against r²SCAN+rVV10": {"on_each_member's_sign": {"agree": 2, "disagree": 0}, "on_each_pair's_order": {"agree": 1, "disagree": 0}, "mean_difference": -0.55, "mean_absolute_difference_as_percent_of_the_mean_size": 50.9, "mean_absolute_difference_in_changes_between_members_as_percent_of_their_mean_size": 0.0}}}, {"quantity": "the saddle's energy from the gas, in eV", "methods_and_checks": ["Plane-wave PAW DFT on slabs in VASP 6.6.1, with no zero-point terms. A learned potential proposed the structures, r²SCAN+rVV10 converged them, and any other method is a single point on those. This sort of step missed our check against measurements. Against 4 measured apparent activation energies, of silanes with silica's OH and of water with Al–CH₃, with zero-point terms added, r²SCAN+rVV10 was off by 0.27 eV on average (31% of their mean size), and too low in 2. On the same structures the error was 0.26 eV (30%) in HSE06-D3(BJ), 0.28 eV (33%) in rev-vdW-DF2, 0.48 eV (56%) in RPBE. Of 5 differences over 0.3 eV between those cases, r²SCAN+rVV10 had the right sign in 3, and was off by 0.45 eV (55%) on average. One reference was measured in supercritical CO₂, and one is our slope through two measured rates. No barrier of a metal precursor, or on a nitride, was checked. As a rough test of energies, one molecule's ligand exchanges in r²SCAN+rVV10 released this share of a whole cycle's measured heat, which includes the film's condensation: 72% for Al₂O₃. These checks, and any counts of repeated searches, are from calculations in our DFT code, another code. On our DFT code's structures for 81 cases, VASP's barriers and energies differed from that code's by a mean 0.016 eV in r²SCAN+rVV10 (1.4% of their mean size), by 0.009 eV or less in HSE06-D3(BJ) and RPBE (under 1%), and by 0.031 eV in rev-vdW-DF2 (3%). In the 38 quickest of 64 cases that were repeated whole, r²SCAN+rVV10's values differed by a median 0.013 eV (1%). But three of those searches ended with another path or site, and had values up to fourfold, or 1.5 eV, apart. RPBE has no dispersion term, so can put a state that dispersion binds, as it does a large adsorbed molecule, far too high. The methods' agreement is therefore also counted without it."], "members": [{"member": "Al (monomer)", "r²SCAN+rVV10": -1.46, "HSE06-D3(BJ)": -1.53, "rev-vdW-DF2": -1.29, "RPBE": -0.34}, {"member": "B", "r²SCAN+rVV10": -1.26, "HSE06-D3(BJ)": -1.3, "rev-vdW-DF2": -1.19, "RPBE": -0.35}], "agreement": {"margin": 0.03, "all methods but RPBE": {"on_each_member's_sign": {"agree": 2, "disagree": 0}, "on_each_pair's_order": {"agree": 1, "disagree": 0}}, "all methods": {"on_each_member's_sign": {"agree": 2, "disagree": 0}, "on_each_pair's_order": {"agree": 0, "disagree": 0, "too_close_to_tell": 1}}, "HSE06-D3(BJ) against r²SCAN+rVV10": {"on_each_member's_sign": {"agree": 2, "disagree": 0}, "on_each_pair's_order": {"agree": 1, "disagree": 0}, "mean_difference": -0.055, "mean_absolute_difference_as_percent_of_the_mean_size": 4.0, "mean_absolute_difference_in_changes_between_members_as_percent_of_their_mean_size": 15.0}, "rev-vdW-DF2 against r²SCAN+rVV10": {"on_each_member's_sign": {"agree": 2, "disagree": 0}, "on_each_pair's_order": {"agree": 1, "disagree": 0}, "mean_difference": 0.12, "mean_absolute_difference_as_percent_of_the_mean_size": 8.8, "mean_absolute_difference_in_changes_between_members_as_percent_of_their_mean_size": 50.0}, "RPBE against r²SCAN+rVV10": {"on_each_member's_sign": {"agree": 2, "disagree": 0}, "on_each_pair's_order": {"agree": 0, "disagree": 0, "too_close_to_tell": 1}, "mean_difference": 1.01, "mean_absolute_difference_as_percent_of_the_mean_size": 74.6, "mean_absolute_difference_in_changes_between_members_as_percent_of_their_mean_size": 105.0}}}, {"quantity": "the adsorption energy, in eV", "methods_and_checks": ["Plane-wave PAW DFT on slabs in VASP 6.6.1, with no zero-point terms. A learned potential proposed the structures, r²SCAN+rVV10 converged them, and any other method is a single point on those. This sort of step missed our check against measurements. Against 4 measured apparent activation energies, of silanes with silica's OH and of water with Al–CH₃, with zero-point terms added, r²SCAN+rVV10 was off by 0.27 eV on average (31% of their mean size), and too low in 2. On the same structures the error was 0.26 eV (30%) in HSE06-D3(BJ), 0.28 eV (33%) in rev-vdW-DF2, 0.48 eV (56%) in RPBE. Of 5 differences over 0.3 eV between those cases, r²SCAN+rVV10 had the right sign in 3, and was off by 0.45 eV (55%) on average. One reference was measured in supercritical CO₂, and one is our slope through two measured rates. No barrier of a metal precursor, or on a nitride, was checked. As a rough test of energies, one molecule's ligand exchanges in r²SCAN+rVV10 released this share of a whole cycle's measured heat, which includes the film's condensation: 72% for Al₂O₃. These checks, and any counts of repeated searches, are from calculations in our DFT code, another code. On our DFT code's structures for 81 cases, VASP's barriers and energies differed from that code's by a mean 0.016 eV in r²SCAN+rVV10 (1.4% of their mean size), by 0.009 eV or less in HSE06-D3(BJ) and RPBE (under 1%), and by 0.031 eV in rev-vdW-DF2 (3%). In the 38 quickest of 64 cases that were repeated whole, r²SCAN+rVV10's values differed by a median 0.013 eV (1%). But three of those searches ended with another path or site, and had values up to fourfold, or 1.5 eV, apart. RPBE has no dispersion term, so can put a state that dispersion binds, as it does a large adsorbed molecule, far too high. The methods' agreement is therefore also counted without it."], "members": [{"member": "Al (monomer)", "r²SCAN+rVV10": -2.27, "HSE06-D3(BJ)": -2.35, "rev-vdW-DF2": -2.05, "RPBE": -0.88}, {"member": "B", "r²SCAN+rVV10": -1.58, "HSE06-D3(BJ)": -1.66, "rev-vdW-DF2": -1.5, "RPBE": -0.7}], "agreement": {"margin": 0.03, "all methods but RPBE": {"on_each_member's_sign": {"agree": 2, "disagree": 0}, "on_each_pair's_order": {"agree": 1, "disagree": 0}}, "all methods": {"on_each_member's_sign": {"agree": 2, "disagree": 0}, "on_each_pair's_order": {"agree": 1, "disagree": 0}}, "HSE06-D3(BJ) against r²SCAN+rVV10": {"on_each_member's_sign": {"agree": 2, "disagree": 0}, "on_each_pair's_order": {"agree": 1, "disagree": 0}, "mean_difference": -0.08, "mean_absolute_difference_as_percent_of_the_mean_size": 4.2, "mean_absolute_difference_in_changes_between_members_as_percent_of_their_mean_size": 0.0}, "rev-vdW-DF2 against r²SCAN+rVV10": {"on_each_member's_sign": {"agree": 2, "disagree": 0}, "on_each_pair's_order": {"agree": 1, "disagree": 0}, "mean_difference": 0.15, "mean_absolute_difference_as_percent_of_the_mean_size": 7.8, "mean_absolute_difference_in_changes_between_members_as_percent_of_their_mean_size": 20.3}, "RPBE against r²SCAN+rVV10": {"on_each_member's_sign": {"agree": 2, "disagree": 0}, "on_each_pair's_order": {"agree": 1, "disagree": 0}, "mean_difference": 1.14, "mean_absolute_difference_as_percent_of_the_mean_size": 59.0, "mean_absolute_difference_in_changes_between_members_as_percent_of_their_mean_size": 73.9}}}, {"quantity": "the reaction energy, in eV", "methods_and_checks": ["Plane-wave PAW DFT on slabs in VASP 6.6.1, with no zero-point terms. A learned potential proposed the structures, r²SCAN+rVV10 converged them, and any other method is a single point on those. This sort of step missed our check against measurements. Against 4 measured apparent activation energies, of silanes with silica's OH and of water with Al–CH₃, with zero-point terms added, r²SCAN+rVV10 was off by 0.27 eV on average (31% of their mean size), and too low in 2. On the same structures the error was 0.26 eV (30%) in HSE06-D3(BJ), 0.28 eV (33%) in rev-vdW-DF2, 0.48 eV (56%) in RPBE. Of 5 differences over 0.3 eV between those cases, r²SCAN+rVV10 had the right sign in 3, and was off by 0.45 eV (55%) on average. One reference was measured in supercritical CO₂, and one is our slope through two measured rates. No barrier of a metal precursor, or on a nitride, was checked. As a rough test of energies, one molecule's ligand exchanges in r²SCAN+rVV10 released this share of a whole cycle's measured heat, which includes the film's condensation: 72% for Al₂O₃. These checks, and any counts of repeated searches, are from calculations in our DFT code, another code. On our DFT code's structures for 81 cases, VASP's barriers and energies differed from that code's by a mean 0.016 eV in r²SCAN+rVV10 (1.4% of their mean size), by 0.009 eV or less in HSE06-D3(BJ) and RPBE (under 1%), and by 0.031 eV in rev-vdW-DF2 (3%). In the 38 quickest of 64 cases that were repeated whole, r²SCAN+rVV10's values differed by a median 0.013 eV (1%). But three of those searches ended with another path or site, and had values up to fourfold, or 1.5 eV, apart. RPBE has no dispersion term, so can put a state that dispersion binds, as it does a large adsorbed molecule, far too high. The methods' agreement is therefore also counted without it."], "members": [{"member": "Al (monomer)", "r²SCAN+rVV10": -1.01, "HSE06-D3(BJ)": -1.1, "rev-vdW-DF2": -0.88, "RPBE": -0.17}, {"member": "B", "note": "In RPBE another of its products lies lower.", "r²SCAN+rVV10": -0.86, "HSE06-D3(BJ)": -0.96, "rev-vdW-DF2": -0.81, "RPBE": -0.02}], "agreement": {"margin": 0.03, "all methods but RPBE": {"on_each_member's_sign": {"agree": 2, "disagree": 0}, "on_each_pair's_order": {"agree": 1, "disagree": 0}}, "all methods": {"on_each_member's_sign": {"agree": 1, "disagree": 0, "too_close_to_tell": 1}, "on_each_pair's_order": {"agree": 1, "disagree": 0}}, "HSE06-D3(BJ) against r²SCAN+rVV10": {"on_each_member's_sign": {"agree": 2, "disagree": 0}, "on_each_pair's_order": {"agree": 1, "disagree": 0}, "mean_difference": -0.095, "mean_absolute_difference_as_percent_of_the_mean_size": 10.2, "mean_absolute_difference_in_changes_between_members_as_percent_of_their_mean_size": 6.7}, "rev-vdW-DF2 against r²SCAN+rVV10": {"on_each_member's_sign": {"agree": 2, "disagree": 0}, "on_each_pair's_order": {"agree": 1, "disagree": 0}, "mean_difference": 0.09, "mean_absolute_difference_as_percent_of_the_mean_size": 9.6, "mean_absolute_difference_in_changes_between_members_as_percent_of_their_mean_size": 53.3}, "RPBE against r²SCAN+rVV10": {"on_each_member's_sign": {"agree": 1, "disagree": 0, "too_close_to_tell": 1}, "on_each_pair's_order": {"agree": 1, "disagree": 0}, "mean_difference": 0.84, "mean_absolute_difference_as_percent_of_the_mean_size": 89.8, "mean_absolute_difference_in_changes_between_members_as_percent_of_their_mean_size": 0.0}}}]}